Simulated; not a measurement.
{"material": "amorphous Sc₀.₈Y₀.₂O₁.₅ on Si", "family": "amorphous insulators on silicon, germanium and other cubic channels", "design": {"channel": "Si", "host": "Sc", "guest": "Y", "share": 0.2, "nitrogen": 0}, "what": "band alignment of amorphous Sc₀.₈Y₀.₂O₁.₅ and Si(001), as the mean of 10 stacks", "method": "A stack is periodic, with two abrupt interfaces on Si(001), and has no native oxide, interlayer or hydrogen. No fixed charge is added. The insulator has just enough extra anions to take the electrons of the faces' cut bonds. The insulator was melted and quenched between the faces by the learned potential PET-MAD, with every mass set to 25 u, under restraints that keep the channel whole, its back bonds free of anions, the anions apart and the film unpolarised. Then r²SCAN relaxed it for up to about eight steps at one k-point, with the channel's inner planes held, and lined up the two sides by the potentials at their atoms. The insulator's edges are medians over 5 cells of the glass alone, which PET-MAD quenched and r²SCAN relaxed. They are from PBE0 with 1/ε∞ of exact exchange, in one snapshot of PET-MAD's zero-point and 300 K vibrations. The channel's edges are HSE06's at r²SCAN's lattice, with the valence edge raised as spin–orbit coupling raises r²SCAN's. The code is our DFT code, but for the channel's lattice and spin–orbit shift and the glass's ε∞, which are VASP's. VASP is version 6.6.1, in our patched build r9 for the channel, and our patched build r10 for the permittivity. Stacks and cells of the glass are tested by their structures, with limits of our own, and those that fail are left out of the means. A stack fails if no chain of bonds leads through its insulator, if it holds a molecule of N₂, or if it partly crystallised. A cell of the glass fails for either of the last two reasons, and also counts as partly crystallised if neighbouring cations' bond-order vectors q₆ overlap by over 0.5 on average. One with a bond between two anions is also run in r²SCAN on 2×2×2 k-points, and fails unless it has a gap of at least 0.5 eV there. Any that fail several tests are counted under only one. The method's own check against measurements was made without these tests. PET-MAD gives forces in two ways, as the gradient of its energy and by a quicker direct prediction, which needn't agree with it. The glass alone was quenched with the gradient. The stacks, and the glasses in the method's own check against measurements, were quenched with the direct forces. On average, the middles of the stacks' films are 93% as dense as the glass. The optical permittivity is from r²SCAN in VASP.", "check_against_measurements": {"summary": "This method failed its check, against internal photoemission from one group on 12 channels and photoemission from seven groups on silicon. Between channels, a change in the insulator's conduction edge over the channel's valence edge was 0.68 eV off (root mean square), where 0.5 was allowed and predicting no change gives 0.70. A change of insulator was 0.69 eV off for electrons, against 0.64, and 0.87 for holes, against 0.92. Without silica, both were about twice as far off as predicting no change. Against internal photoemission, the conduction edges of insulators other than silica lay 0.5 eV too low on silicon, on average, and 0.5 eV too high on germanium. Barriers for holes were 0.7 eV too high on average, and Al₂O₃'s and HfO₂'s on silicon 0.9 to 2.3 eV too high. Nine of the alloy channels weren't compared, SiGe among them. The channel's gap, which the barrier for electrons subtracts, is unchecked, as are the density, the permittivity and the bonds.", "properties": {}}, "caveats": ["The potential feels no long-range field, and it sets where the ions near the interface end up, and so the interface's dipole. Melting eight pairs again in r²SCAN moved their mean barriers by up to 0.7 eV, and the standard errors leave that out.", "A stack has a gap if r²SCAN gives it over 0.3 eV at its one k-point. The others are averaged in, and the mean is unsound if they are the majority.", "By our own rule, a cell is partly crystallised if its cations' strongest Bragg peak is over half a perfect crystal's. Glassy ones have 0.15 to 0.4 of it, and some lie between.", "The hybrid's gaps of these glasses can miss those of real films by about 2 eV either way. Silica's is 9.9 eV against a measured 8.9 (Afanas'ev and Stesmans, 2000)."], "against_photoemission": "This very pair wasn't compared. In the check's Sc₂O₃ on Si, the insulator's conduction edge over the channel's valence edge is 0.33 eV below one group's measured value, and the barrier for holes is 0.51 eV above what follows from that group's gap of the insulator. This design may miss by another amount.", "percent_of_stacks_with_a_gap": 100.0, "channel_gap_ev": 1.117, "values": {"electron_barrier_ev": 1.743, "hole_barrier_ev": 3.04, "insulator_gap_ev": 5.9, "density_g_cm3": 3.964, "optical_permittivity": 4.059}, "standard_errors_of_sampling": {"electron_barrier_ev": 0.096, "hole_barrier_ev": 0.106, "insulator_gap_ev": 0.129, "density_g_cm3": 0.041, "optical_permittivity": 0.034}, "standard_deviation_between_stacks_ev": 0.244, "with_the_glass_edges_from": {"r2scan": {"electron_barrier_ev": 1.017, "hole_barrier_ev": 2.197}, "hse06": {"electron_barrier_ev": 1.441, "hole_barrier_ev": 2.882}, "dielectric_dependent_pbe0_at_rest": {"electron_barrier_ev": 1.785, "hole_barrier_ev": 3.266}}, "tests_of_the_structures": {"stacks": {"calculated": 10, "passed": 10}, "cells_of_the_glass": {"calculated": 6, "passed": 5, "partly_crystallised": 1}}, "definitions": "The barrier for holes is the channel's valence edge less the insulator's, and that for electrons is the insulator's conduction edge less the channel's. By our own rule, the glass's valence edge passes over one filled level for every 20 anions, which in oxides usually puts it 0.2 to 0.7 eV under the highest, and with nitrogen can put it further. Its conduction edge passes over up to as many empty levels that are spread over fewer than ten atoms.", "run_times": ["r²SCAN and HSE06 on the channel's crystal in our DFT code (8 atoms): 26 s on 16 vCPUs (Intel Xeon).", "melt and quench of the insulator on the channel with PET-MAD, 10 runs (219 atoms): 789 to 1,139 s each on 16 vCPUs (AMD EPYC).", "r²SCAN relaxation of the stack in our DFT code, 10 runs (219 atoms): 99 to 180 s each on 16 vCPUs (AMD EPYC, Intel Xeon).", "melt, quench and vibrations of the glass with PET-MAD, on its energy's gradient, 6 runs (100 atoms): 3,482 to 4,461 s each on 4 vCPUs (AMD EPYC).", "r²SCAN relaxation of the glass in our DFT code, 6 runs (100 atoms): 92 to 617 s each on 16 vCPUs (AMD EPYC, Intel Xeon).", "levels of the glass in our DFT code, once with HSE06 and twice with dielectric-dependent PBE0, 6 runs (100 atoms): 216 to 330 s each on 16 vCPUs (AMD EPYC, Intel Xeon)."]}